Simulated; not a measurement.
{"formula": "Sn2P2Se6", "space_group": "P2_1/c", "property": "relaxed structure and ground state", "method": {"name": "r²SCAN", "program": "VASP 6.6.1", "in_general": "The crystal is relaxed with density functional theory in VASP, a plane-wave PAW code, using r²SCAN, a meta-GGA functional, with spin. DFT starts from a learned potential's guess (PET-MAD or PET-OMat) where that lies near the starting structure, and from the starting structure too where the guess goes far. A few collinear magnetic orders are tried wherever a moment survives, and the relaxation keeps the starting symmetry unless such an order lowers it. All this is at 0 K, for perfectly ordered crystals, without zero-point energy, spin–orbit coupling, a Hubbard U or long-range dispersion forces. VASP gives the energies, forces and stresses, and our own optimiser moves the atoms and the cell, with the stress corrected for the finite cutoff."}, "notes": ["Its formula, as written here, counts as 2 formula units."], "caution": "Some of these results are doubtful; see the notes after them.", "structure": {"cell": {"a": 6.892, "b": 7.844, "c": 12.058, "beta": 124.21}, "sites": [["Sn", "4e", 0.2499, 0.135, 0.292], ["P", "4e", 0.1215, 0.6029, 0.0684], ["Se", "4e", 0.1024, 0.1938, 0.94], ["Se", "4e", 0.293, 0.6941, 0.9695], ["Se", "4e", 0.3713, 0.0089, 0.7651]], "relaxed_in": "r²SCAN", "starting_structure": "a measured one from the Crystallography Open Database", "before_relaxation": {"space_group": "P2_1/c", "cell": {"a": 6.81, "b": 7.679, "c": 11.706, "beta": 124.47}, "sites": [["Sn", "4e", 0.2158, 0.1251, 0.254], ["P", "4e", 0.1249, 0.6062, 0.0649], ["Se", "4e", 0.1083, 0.1916, 0.944], ["Se", "4e", 0.2862, 0.6979, 0.9585], ["Se", "4e", 0.3787, 0.0075, 0.7693]]}}, "values": {"volume_Å3_per_atom": 26.96, "density_g_per_cm3": 4.76, "formation_energy_eV_per_atom": -0.288, "cohesive_energy_eV_per_atom": 3.13, "band_gap_eV": 1.55, "least_direct_gap_eV": 1.67, "magnetic_order": "none"}, "measured": ["Measured at an unlisted temperature: a = 6.810 Å, b = 7.679 Å, c = 11.706 Å and β = 124.47° (Soviet Physics, Crystallography 33, 761, 1988; COD 1540830). The relaxed volume is 6.8% larger. In the measured cell, the relaxed fractional coordinates put the farthest atom 0.38 Å from its measured place."], "notes_on_the_results": {"notes": ["Relaxed Sn₂P₂Se₆ (its formula unit is taken as SnPSe₃): space group P2_1/c, 20 atoms in the primitive cell, 26.96 Å³ per atom, 4.76 g/cm³", "Neighbours: Sn has 5 Se at 2.84 to 3.26 Å [2 more Se at 3.53 to 3.57 Å]. P has 3 Se (2 at 2.18 and 1 at 2.22 Å) and 1 P at 2.24 Å. Se1 has 1 P at 2.18 Å and 1 Sn at 2.84 Å (P–Se–Sn 97°). Se2 has 1 P at 2.22 Å and 2 Sn at 2.87 and 3.26 Å. Se3 has 1 P at 2.18 Å and 2 Sn at 2.99 and 3.25 Å.", "DFT ends in this structure from the starting structure. From a learned potential's guess it ends in another form, which isn't clearly lower.", "Formation energy: −0.288 eV per atom, from grey Sn (space group Fd-3m), black P (space group Cmce; measured enthalpies usually start from red P or else from white P, which lies higher) and trigonal Se (space group P3_121).", "Magnetism: no moments survive from a start with parallel spins.", "Band gap (r²SCAN): 1.55 eV, indirect, from a point near k = (0, 0.29, 0) to a point near k = (0.45, 0, −0.85). The least direct gap is 1.67 eV, at a point near k = (0.45, 0, −0.8). Here k is in the reciprocal axes of the conventional cell."]}, "run_times": {"this_calculation": ["VASP, r²SCAN single point, 2 runs (20 atoms, 12 k-points, spin-polarised, light settings): 5.7 to 6.1 min each on 4 vCPUs (Intel Xeon).", "VASP, r²SCAN single point (20 atoms, 36 k-points): 3.4 min on 16 vCPUs (AMD EPYC).", "The learned potential PET-OMat, finite-difference Hessian to precondition DFT's relaxation, 4 runs (20 atoms): 11 s each on 4 vCPUs (AMD EPYC), summing to 44 s.", "VASP, r²SCAN relaxation, 4 runs (20 atoms): from 3.1 min (12 k-points, 3 steps) to 12 min (8 k-points, 10 steps) on 16 vCPUs, summing to 28 min.", "VASP, r²SCAN single point with band energies (20 atoms, 24 k-points, bands at 127 k-points): 14 min on 16 vCPUs (Intel Xeon).", "Together these used 13 vCPU-hours."]}}